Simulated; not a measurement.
{"formula": "C26H34N8NiO6S2", "space_group": "P-1", "property": "Bader charges", "method": {"name": "r²SCAN+rVV10, with Bader's analysis of the density", "program": "our DFT code", "known_error": "In our tests on over 100 crystals, our DFT code's and VASP's mean charges of an element differed by 0.01 e in the median, and by about 0.3 e at most, in perchlorates, where our DFT code's match a calculation with all the electrons."}, "notes": ["Sites are numbered by element in the order of the structure's list, and are given only where an element's atoms differ by 0.05 e or more.", "A Bader charge is not an oxidation state: in a salt it's usually smaller, and in an alloy it also counts how the atoms share the space.", "Our own script averages the atoms' charges, and gives any maximum of the density on a bond between two like atoms of a non-metal or metalloid to those atoms.", "The remaining notes are on the crystal's structure and ground state.", "Without a U, the gap in r²SCAN+rVV10 of a compound with moments on an open d shell can be several times too narrow.", "r²SCAN+rVV10 can choose the wrong magnetic order, or give one to a crystal that really has none."], "caution": "The crystal's structure or ground state is in some doubt; see the notes after the results.", "structure": {"cell": {"a": 7.095, "b": 9.708, "c": 11.229, "alpha": 96.5, "beta": 106.57, "gamma": 98.95}, "sites": [["N", "2i", 0.1095, 0.3685, 0.2178], ["N", "2i", 0.1622, 0.1623, 0.9435], ["N", "2i", 0.2359, 0.897, 0.0278], ["N", "2i", 0.3722, 0.775, 0.5552], ["H", "2i", 0.0443, 0.6369, 0.647], ["H", "2i", 0.0206, 0.6417, 0.9742], ["H", "2i", 0.0492, 0.4924, 0.8772], ["H", "2i", 0.087, 0.5338, 0.3482], ["H", "2i", 0.1063, 0.2583, 0.2106], ["H", "2i", 0.0993, 0.1455, 0.4136], ["H", "2i", 0.2238, 0.4068, 0.4152], ["H", "2i", 0.2092, 1.003, 0.5793], ["H", "2i", 0.2203, 0.8835, 0.8392], ["H", "2i", 0.3026, 0.6477, 0.8115], ["H", "2i", 0.3096, 0.5457, 0.2031], ["H", "2i", 0.3179, 0.381, 0.1173], ["H", "2i", 0.3692, 0.6446, 0.973], ["H", "2i", 0.4252, 0.4181, 0.2849], ["H", "2i", 0.4301, 0.7477, 0.3335], ["H", "2i", 0.4449, 0.8065, 0.1443], ["H", "2i", 0.4611, 0.8834, 0.9402], ["Ni", "1a", 0, 0, 0], ["C", "2i", 0.0572, 0.6066, 0.8892], ["C", "2i", 0.0926, 0.4217, 0.3429], ["C", "2i", 0.1674, 0.0561, 0.3952], ["C", "2i", 0.1859, 0.0223, 0.2732], ["C", "2i", 0.1925, 0.2225, 0.8632], ["C", "2i", 0.2271, 0.9766, 0.4874], ["C", "2i", 0.265, 0.6813, 0.8964], ["C", "2i", 0.2844, 0.9075, 0.252], ["C", "2i", 0.3008, 0.843, 0.9214], ["C", "2i", 0.3055, 0.4334, 0.2049], ["C", "2i", 0.3137, 0.8609, 0.4621], ["C", "2i", 0.3263, 0.8683, 0.1355], ["C", "2i", 0.349, 0.8307, 0.3474], ["O", "2i", 0.1203, 0.0941, 0.186], ["O", "2i", 0.3403, 0.8021, 0.6574], ["O", "2i", 0.4514, 0.6744, 0.531], ["S", "2i", 0.2367, 0.3072, 0.7541]], "relaxed_in": "r²SCAN+rVV10", "starting_structure": "a measured one from the Crystallography Open Database"}, "values": {"mean_charges_e": {"N": -0.88, "H": 0.1, "Ni": 1.33, "C": 0.26, "O": -0.77, "S": 0.13}, "charges_of_unlike_sites_e": {"N1": -1.1, "N2": -1.42, "N3": -1.25, "N4": 0.27, "H1": 0.07, "H2": 0.05, "H3": 0.05, "H4": 0.07, "H5": 0.53, "H6": 0.06, "H7": 0.09, "H8": 0.11, "H9": 0.06, "H10": 0.06, "H11": 0.04, "H12": 0.08, "H13": 0.02, "H14": 0.11, "H15": 0.11, "H16": 0.08, "H17": 0.06, "C1": 0.27, "C2": 0.24, "C3": -0.02, "C4": 0.8, "C5": 0.5, "C6": 0.0, "C7": 0.02, "C8": 0.0, "C9": 0.32, "C10": 0.24, "C11": 0.3, "C12": 0.7, "C13": -0.01, "O1": -1.23, "O2": -0.53, "O3": -0.54}, "mean_basin_volumes_Å3": {"N": 11.3, "H": 5.9, "Ni": 8.6, "C": 9.3, "O": 15.8, "S": 33.5}}, "ground_state": {"method": "r²SCAN+rVV10", "program": "our DFT code", "energy_above_hull_meV_per_atom": 272, "magnetic_order": "ferromagnetic", "kind_of_order_is_decided_in_this_method": false}, "notes_on_the_results": {"notes": ["The basins leave out 3% of the cell, where the density is under 0.001 electrons per bohr³.", "The remaining notes are on the crystal's structure and ground state.", "Its volume ends 7% smaller than in the measured structure from which it began. The calculation leaves out thermal and zero-point expansion.", "The magnetic order is undecided, since the lowest states are too close to rank with confidence. The spins lie 7.1 Å or more apart and hardly couple, so they would be paramagnetic at all but the lowest temperatures."]}, "run_times": {"this_property": ["Our DFT code, r²SCAN+rVV10 single point with Bader charges (77 atoms, 72 k-points, spin-polarised): 3.5 min on 16 vCPUs (Intel Xeon)."]}}